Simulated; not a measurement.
{"formula": "CaFe2Si3", "space_group": "Cmcm", "property": "relaxed structure and formation energy", "method": {"name": "r²SCAN", "program": "dft", "known_error": "On magnetic metals in our tests, it missed measured formation enthalpies by 0.08 eV per atom and volumes by 2% on average. Its competing phases and elements may have used any of our builds. Put on one zero, their energies agreed within 0.13 meV per atom in nine of ten, but about one magnetic run in fifty ended in another state."}, "notes": ["A learned potential took the relaxation's first steps, and DFT finished it. No distortion of lower symmetry was looked for, except any that an order of spins or orbitals brings, so the crystal may be unstable against one.", "The hull is built from a list of measured and predicted phases of these elements, in the same method. Most of those were relaxed by a learned potential and then loosely by DFT, which in a few left the potential's cell as it was.", "In our tests the cohesive energies of 22 transition metals missed by 0.4 eV per atom on average, and a compound carries its elements' errors in proportion.", "The states at the Fermi level are averaged over about 0.1 eV.", "A label such as Si1 counts that element's sites, in the structure's order.", "The formation energy is relative to fcc Ca, ferromagnetic bcc Fe and diamond Si.", "Our list of phases has no other structure of this formula, so none was compared.", "r²SCAN puts the magnetic metals Cr, Fe and Co too low in energy beside many of their compounds, so one that has been made can seem unstable, most of all where that element is among its competing phases. In our tests, the formation energies of CoSb, Co₂P, Zr₂Co, HfCo₂, FeGe, FeSi and Cr₃Si lay about 0.1 to 0.2 eV per atom above measured ones, but those of Pt's alloys with Cr or Fe (CrPt₃, FePt, FePt₃ and Fe₃Pt) lay about as far below.", "r²SCAN can give a metal moments that are too large, or that the real one lacks, and can choose the wrong order."], "structure": {"cell": {"a": 9.654, "b": 7.421, "c": 4.927}, "sites": [["Ca", "4c", 0, 0.1597, 0.25], ["Fe", "8e", 0.3008, 0, 0], ["Si", "4c", 0, 0.5741, 0.25], ["Si", "8g", 0.1929, 0.7771, 0.25]], "relaxed_in": "r²SCAN", "before_relaxation": {"source": "a calculated one from the Alexandria database", "space_group": "Cmcm", "cell": {"a": 9.559, "b": 7.2, "c": 5.13}, "sites": [["Ca", "4c", 0, 0.1557, 0.25], ["Fe", "8e", 0.3041, 0, 0], ["Si", "4c", 0, 0.5683, 0.25], ["Si", "8g", 0.195, 0.7816, 0.25]]}}, "values": {"formation_energy_eV_per_atom": -0.366, "energy_above_hull_meV_per_atom": 21, "cohesive_energy_eV_per_atom": 4.6, "band_gap_eV": 0.0, "states_at_fermi_level_per_eV_per_atom": 0.24, "unenhanced_sommerfeld_coefficient_mJ_per_K2_per_mol_of_atoms": 0.55, "density_g_per_cm3": 4.44, "volume_Å3_per_atom": 14.71, "magnetic_order": "antiferromagnetic", "kind_of_order_is_decided_in_this_method": true, "net_moment_μB_per_formula_unit": 0.0, "dimensions_of_bonding": 3, "is_polar": false, "nearest_neighbours_Å": {"Fe–Si": 2.31, "Ca–Si": 3.08}, "neighbours": {"Ca": "11 Si at 3.08 to 3.40 Å, 8 Fe (4 at 3.37 and 4 at 3.40 Å) and 2 Ca at 3.42 Å", "Fe": "6 Si (2 at 2.31, 2 at 2.35 and 2 at 2.40 Å), 2 Fe at 2.46 Å and 4 Ca (2 at 3.37 and 2 at 3.40 Å)", "Si1": "4 Fe at 2.35 Å, 4 Si (2 at 2.40 and 2 at 2.70 Å) and 3 Ca (1 at 3.08 and 2 at 3.16 Å)", "Si2": "4 Fe (2 at 2.31 and 2 at 2.40 Å), 3 Si (1 at 2.40 and 2 at 2.73 Å) and 4 Ca (1 at 3.09, 2 at 3.12 and 1 at 3.40 Å)"}, "lowest_mixture_of_other_formulas": [{"formula": "FeSi", "space_group": "P2_13", "share_of_atoms": 0.667, "formation_energy_eV_per_atom": -0.276, "structure_is_from": "the Materials Project"}, {"formula": "CaSi", "space_group": "Cmcm", "share_of_atoms": 0.333, "formation_energy_eV_per_atom": -0.609, "structure_is_from": "the Materials Project"}], "energy_above_that_mixture_meV_per_atom": 21}, "notes_on_the_results": {"notes": ["The relaxed crystal is itself among the listed phases, one from Alexandria.", "It has no gap, as the valence and conduction bands overlap, by at least 0.47 eV."]}, "run_times": {"relaxation_and_ground_state": ["The learned potential PET-OMat, first guess at the structure, which DFT may not use (12 atoms): 22 s on 4 vCPUs (AMD EPYC).", "r²SCAN single point, 8 runs (12 atoms): from 12 s (192 k-points, light settings) to 29 s (192 k-points, spin-polarised, light settings) on 4 vCPUs (AMD EPYC), summing to 2.8 min.", "r²SCAN single point, 18 runs (spin-polarised): from 8 s (12 atoms, 252 k-points, light settings) to 27 s (12 atoms, 490 k-points) on 16 vCPUs (AMD EPYC), summing to 4.3 min.", "r²SCAN relaxation, 7 runs: from 11 s (12 atoms, 200 k-points, 6 steps) to 58 s (24 atoms, 120 k-points, spin-polarised, 7 steps) on 16 vCPUs (AMD EPYC), summing to 3.5 min.", "r²SCAN single point (12 atoms, 192 k-points, spin-polarised, light settings): 53 s on 4 vCPUs (AMD EPYC).", "r²SCAN single point (24 atoms, 126 k-points, spin-polarised, light settings): 91 s on 16 vCPUs (AMD EPYC).", "r²SCAN single point with band energies, 4 runs (12 atoms, 490 k-points, spin-polarised): from 31 s (bands at 25 k-points) to 75 s (bands at 696 k-points) on 16 vCPUs (AMD EPYC), summing to 3.0 min.", "Together these used 3.5 vCPU-hours."]}}